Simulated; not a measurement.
{"formula": "EuIn", "space_group": "P4/mmm", "property": "Mössbauer parameters", "of": {"nucleus": "151Eu"}, "method": {"name": "r²SCAN", "program": "dft", "known_error": "In our tests its isomer shifts missed 26 measured ones by 1.3 mm/s on average, of a range of 14."}, "notes": ["The parameters are for atoms at rest. Velocities are for the γ ray of 21.54 keV. The coupling is eQVzz, for the ground level's tabulated quadrupole moment Q of +903 mb (Stone, IAEA, INDC(NDS)-0833, 2021).", "The isomer shift is against EuF₃, from the density at the nucleus by a straight line that is fitted to the measured shifts of 26 sites. It spreads the shifts of Eu(II) about half as widely again as they are measured. For Eu(III) it has held only in oxides and a fluoride. Beside Cl and Br, r²SCAN left that ion partly divalent, and its shift 4 mm/s too low. We haven't compared this nucleus's calculated couplings with measured ones.", "Spin–orbit coupling is left out, which can move the gradients at and beside Eu and In. In our tests it moved some heavy elements' by next to nothing, and Bi's in Bi₂Se₃ by over half.", "The gradients are those of the magnetic state, whose order, uneven filling of the orbitals or slight distortion can give a site a gradient or an asymmetry that the structure's symmetry forbids.", "In a metal, Eu that is really trivalent or of intermediate valence can come out too nearly divalent, with a shift that is several mm/s too low.", "The remaining notes are on the crystal's structure and ground state.", "r²SCAN puts Eu's filled 4f levels too high, which narrows the gap of a compound of divalent Eu or closes it, and its volume can be 5% too small.", "r²SCAN can choose the wrong magnetic order in a metal."], "values": {"sites": {"Eu": {"isomer_shift_mm_per_s": -8.3, "quadrupole_coupling_mm_per_s": 1.59, "Vzz_1e21_V_per_m2": 1.27, "asymmetry": 0, "Vzz_axis": "along c"}}}, "structure": {"cell": {"a": 3.967, "c": 3.884}, "sites": [["Eu", "1a", 0, 0, 0], ["In", "1d", 0.5, 0.5, 0.5]], "relaxed_in": "r²SCAN", "starting_structure": "a calculated one from the Materials Project"}, "ground_state": {"method": "r²SCAN", "program": "dft", "energy_above_hull_meV_per_atom": 15, "magnetic_order": "antiferromagnetic"}, "notes_on_the_results": {"notes": ["No hyperfine field is given, since in our tests at Eu and Gd its contact part was 3 to 8 times the whole measured field.", "The remaining notes are on the crystal's structure and ground state.", "The crystal's structure is within 0.1 Å of space group Pm-3m.", "The crystal lies 15 meV per atom above another structure of this formula, one built by analogy with a form of CaIn, in space group I4/mmm.", "The starting and relaxed structures are both distorted forms of one more symmetric crystal, but about different axes of it. The given structure, and any values by direction, are those of one domain of that distortion. A mixture of domains, or warmth, could average the distortion out."]}, "run_times": {"this_property": ["r²SCAN single point with electric field gradients, 2 runs (4 atoms, spin-polarised): 40 s (3,328 k-points) and 88 s (7,840 k-points) on 16 vCPUs (AMD EPYC)."]}}